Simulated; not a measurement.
{"formula": "Y3Zn2Al4", "space_group": "C2/m", "property": "relaxed structure and formation energy", "method": {"name": "r²SCAN", "program": "dft", "known_error": "On alloys and other crystals with few anions or none in our tests, it missed measured formation enthalpies by 0.05 eV per atom and volumes by 1.5% on average. Its competing phases and elements may have used any of our builds. Put on one zero, their energies agreed within 0.13 meV per atom in nine of ten, but about one magnetic run in fifty ended in another state."}, "notes": ["A learned potential took the relaxation's first steps, and DFT finished it. No distortion of lower symmetry was looked for, except any that an order of spins or orbitals brings, so the crystal may be unstable against one.", "The hull is built from a list of measured and predicted phases of these elements, in the same method. Most of those were relaxed by a learned potential and then loosely by DFT, which in a few left the potential's cell as it was.", "In our tests the cohesive energies of 22 transition metals missed by 0.4 eV per atom on average, and a compound carries its elements' errors in proportion.", "The states at the Fermi level are averaged over about 0.1 eV.", "A label such as Y1 counts that element's sites, in the structure's order.", "The formation energy is relative to hcp Y (ferromagnetic in r²SCAN, unlike the real metal; the moments lower that metal by about 40 meV per Y atom), hcp Zn and fcc Al.", "Our list of phases has no other structure of this formula, so none was compared."], "values": {"formation_energy_eV_per_atom": -0.53, "energy_above_hull_meV_per_atom": 9, "cohesive_energy_eV_per_atom": 3.83, "band_gap_eV": 0.0, "states_at_fermi_level_per_eV_per_atom": 0.51, "unenhanced_sommerfeld_coefficient_mJ_per_K2_per_mol_of_atoms": 1.19, "density_g_per_cm3": 4.5, "volume_Å3_per_atom": 20.74, "magnetic_order": "none", "dimensions_of_bonding": 3, "is_polar": false, "nearest_neighbours_Å": {"Zn–Al": 2.56, "Y–Al": 3.08}, "neighbours": {"Y1": "8 Al (2 at 3.08, 2 at 3.14 and 4 at 3.17 Å), 4 Zn at 3.14 Å and 2 Y at 3.59 Å", "Y2": "8 Al at 3.11 to 3.23 Å, 4 Zn (1 at 3.12 and 3 at 3.15 Å) and 2 Y at 3.59 Å", "Zn": "3 Al (1 at 2.56 and 2 at 2.57 Å) and 6 Y (1 at 3.12, 2 at 3.14 and 3 at 3.15 Å)", "Al1": "2 Zn at 2.57 Å, 1 Al at 2.62 Å and 6 Y at 3.08 to 3.18 Å", "Al2": "1 Zn at 2.56 Å, 2 Al at 2.62 Å and 6 Y at 3.11 to 3.23 Å"}, "lowest_mixture_of_other_formulas": [{"formula": "YAl2", "space_group": "Fd-3m", "share_of_atoms": 0.556, "formation_energy_eV_per_atom": -0.581, "structure_is_from": "the Materials Project"}, {"formula": "Y2Zn3Al", "space_group": "Cm", "share_of_atoms": 0.444, "formation_energy_eV_per_atom": -0.487, "structure_is_by_analogy": true}], "energy_above_that_mixture_meV_per_atom": 9}, "structure": {"cell": {"a": 10.569, "b": 4.476, "c": 8.529, "beta": 112.31}, "sites": [["Y", "2a", 0, 0, 0], ["Y", "4i", 0.3317, 0, 0.3363], ["Zn", "4i", 0.3917, 0, 0.7233], ["Al", "4i", 0.049, 0, 0.3799], ["Al", "4i", 0.2732, 0, 0.9357]], "relaxed_in": "r²SCAN", "before_relaxation": {"source": "a calculated one from the Alexandria database", "space_group": "C2/m", "cell": {"a": 10.605, "b": 4.492, "c": 8.575, "beta": 112.67}, "sites": [["Y", "2a", 0, 0, 0], ["Y", "4i", 0.332, 0, 0.3357], ["Zn", "4i", 0.3907, 0, 0.7225], ["Al", "4i", 0.0501, 0, 0.3815], ["Al", "4i", 0.2736, 0, 0.9363]]}}, "notes_on_the_results": {"notes": ["The relaxed crystal is itself among the listed phases, one from Alexandria.", "No lower state came from starting with parallel or opposed spins."]}, "run_times": {"relaxation_and_ground_state": ["The learned potential PET-MAD, first guess at the structure, which DFT may not use (9 atoms): 11 s on 4 vCPUs (Intel Xeon).", "r²SCAN single point, 3 runs (9 atoms): from 8 s (192 k-points, light settings) to 13 s (64 k-points, spin-polarised) on 4 vCPUs (AMD EPYC), summing to 31 s.", "r²SCAN single point, 9 runs: from 7 s (9 atoms, 192 k-points, spin-polarised, light settings) to 11 s (18 atoms, 96 k-points, spin-polarised, light settings) on 16 vCPUs (AMD EPYC), summing to 83 s.", "r²SCAN relaxation (9 atoms, 240 k-points, 6 steps): 9 s on 16 vCPUs (AMD EPYC).", "r²SCAN single point with band energies (9 atoms, 240 k-points, bands at 334 k-points): 14 s on 16 vCPUs (AMD EPYC).", "Together these used 31 vCPU-minutes."]}}